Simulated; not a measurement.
{"formula": "Na2UF6", "space_group": "P-3", "property": "surface energy and band edges", "of": {"face": "(1 1 -2 0)", "termination": "half a plane of F, with half a plane of F at 0.14 Å and F at 0.64 Å beneath it as cut"}, "method": {"name": "r²SCAN+U (U = 1 eV on uranium) on a slab, with HSE06 for the band edges that are marked so", "program": "dft", "known_error": "Magnets with a gap are untested, and on ten faces of other crystals ionisation energies were on average 0.8 eV too low in r²SCAN and 0.4 eV off in HSE06, and up to 1.7 and 1.1 too low. No slab in those tests had a U."}, "notes": ["The slab was started in the crystal's magnetic order, and no other was tried at the face.", "The band edges are the crystal's own, and leave out the face's states in the gap.", "The moments are sizes, for each element's outermost atoms, however deep those lie. Each is within a sphere whose radius is about 0.4 of its atom's shortest bond, so a change in that bond at the face changes the value by that alone.", "The cut isn't flat, but goes round some atoms.", "The cut breaks 15.9 Na–F (2.30 to 2.50 Å) and 5.3 U–F (2.40 Å) bonds per nm², for the two new faces together.", "The slab is bare and stoichiometric. A learned potential (PET-OMat) chose its cut and starting positions, from which r²SCAN+U relaxed it, with its middle held. A reconstruction may have been missed.", "The remaining notes are on the crystal's structure and ground state.", "The ground state's moments on uranium are the spins alone, without the orbital moments that spin–orbit coupling brings. The real moments on uranium, and their order, may be quite different, or they may vanish.", "In our tests on UO₂, CeO₂ and CeF₃, the gap in r²SCAN+U was about 1 to 3 eV too narrow (against the measured gaps in Chen and Kaltsoyannis, J. Phys. Chem. C 126, 11426, 2022; Lukens et al., Chemical Science, 2023; and Itoh et al., Journal of Luminescence, 2009).", "With spin–orbit coupling a gap in r²SCAN+U is usually too narrow, so it needn't be nearer the real one than the gap without.", "r²SCAN+U can choose the wrong magnetic order, or give one to a crystal that really has none."], "caution": "Some of these results are doubtful; see the notes after them.", "structure": {"cell": {"a": 6.085, "c": 7.165}, "sites": [["Na", "1a", 0, 0, 0], ["Na", "1b", 0, 0, 0.5], ["Na", "2d", "1/3", "2/3", 0.1255], ["U", "2d", "1/3", "2/3", 0.6428], ["F", "6g", 0.0841, 0.3917, 0.393], ["F", "6g", 0.0925, 0.384, 0.8559]], "relaxed_in": "r²SCAN+U (U = 1 eV on uranium)", "starting_structure": "a measured one from the Crystallography Open Database", "slab": {"atoms": 108, "thickness_A": 18.3, "surface_cell": {"a": 7.16, "b": 10.54, "gamma": 90.0}}}, "values": {"surface_energy_J_per_m2": 0.48, "ionisation_energy_eV": 6.35, "electron_affinity_eV": 4.26, "ionisation_energy_hse06_eV": 7.1, "electron_affinity_hse06_eV": 3.39, "gap_at_face_eV": 1.63, "filled_surface_states_above_valence_top_eV": 0.46, "tensile_surface_stress_averaged_over_directions_N_per_m": 0.6, "outer_atoms_move_out_from_slab_middle_A": {"F": -0.09}, "moment_within_spheres_of_topmost_atoms_μB": {"U": 1.64}, "their_moment_within_spheres_in_the_crystal_μB": {"U": 1.68}}, "ground_state": {"method": "r²SCAN+U", "program": "dft", "energy_above_hull_meV_per_atom": 0, "magnetic_order": "antiferromagnetic", "kind_of_order_is_decided_in_this_method": false}, "notes_on_the_results": {"notes": ["Relaxing forms new Na–F bonds of 2.23 Å in place of severed ones.", "It moves F atoms by up to 2.2 Å, so the values are of a face that has rearranged, and may no longer end as it was cut.", "In HSE06 the crystal and the slab may have their open shells in different states, so its band edges are less sure.", "In the slab's middle, the orbitals that have a U started from the crystal's own filling. Near its faces they went on from a thinner slab's, which had started from that too. The free atoms were slightly shaken. Some or all of the outer uranium ions ended in another filling than the crystal's. The outer ions' other fillings weren't searched, and one may lie lower.", "The values leave out spin–orbit coupling, which takes the crystal's gap from 2.09 to 1.76 eV, and can move both band edges.", "The remaining notes are on the crystal's structure and ground state.", "The crystal's relaxation began in space group P3 with 18 atoms in the primitive cell, and ended within 0.03 Å of the higher symmetry of space group P-3.", "The magnetic order is undecided, since the lowest states are too close to rank with confidence.", "The gap depends on the order: in r²SCAN+U and on the same k-points, another state, with a net moment of 2.0 μB per formula unit, has a gap that is 0.14 eV narrower."]}, "run_times": {"this_property": ["The learned potential PET-OMat, first guess at the structure, which DFT may not use (18 atoms): 8 s on 4 vCPUs (AMD EPYC).", "The learned potential PET-OMat, screening and relaxations of candidate slabs, 4 runs: from 2.5 min (at most 96 atoms, 1 face) to 7.6 min (at most 96 atoms, 12 faces) on 16 vCPUs (AMD EPYC), summing to 19 min.", "r²SCAN+U single point, with its SCF unconverged (54 atoms, 16 k-points, spin-polarised, cell with vacuum): 17 min on 16 vCPUs (AMD EPYC).", "r²SCAN+U single point, 11 runs (spin-polarised): from 69 s (36 atoms, 32 k-points) to 2.3 h (54 atoms, 16 k-points, cell with vacuum) on 16 vCPUs (AMD EPYC), summing to 3.1 h.", "r²SCAN+U single point, 2 runs (18 atoms, spin-polarised): 40 s (4×4×4 k-mesh) and 73 s (48 k-points) on 4 vCPUs (AMD EPYC).", "r²SCAN+U single point (54 atoms, 81 k-points, spin-polarised, cell with vacuum): 20 min on 32 vCPUs (AMD EPYC).", "r²SCAN+U relaxation in a fixed cell, 8 runs (spin-polarised): from 2.5 min (18 atoms, 48 k-points, 5 steps) to 2.3 h (108 atoms, 6 k-points, cell with vacuum, 15 steps) on 16 vCPUs (AMD EPYC), summing to 6.0 h.", "r²SCAN+U single point with band energies, 2 runs (108 atoms, 6 k-points, bands at 17 k-points, spin-polarised, cell with vacuum): 30 to 31 min each on 16 vCPUs (AMD EPYC).", "r²SCAN+U single point with band energies (18 atoms, 36 k-points, bands at 1 k-point, spin-polarised): 32 s on 4 vCPUs (AMD EPYC).", "HSE06 single point with band energies, 2 runs (18 atoms, 36 k-points, bands at 3 k-points, spin-polarised): 2.0 to 2.7 min each on 16 vCPUs (AMD EPYC).", "PBEsol+U single point, 2 runs (18 atoms, 12 k-points, spin-polarised): 8 to 9 s each on 4 vCPUs (AMD EPYC).", "PBEsol+U search for the lowest filling of the orbitals (18 atoms, 12 k-points, spin-polarised, light settings): 37 s on 4 vCPUs (AMD EPYC).", "HSE06 single point (72 atoms, 2 k-points, spin-polarised, cell with vacuum): 73 min on 16 vCPUs (AMD EPYC).", "HSE06 single point (72 atoms, 4 k-points, spin-polarised, cell with vacuum): 4.0 h on 32 vCPUs (AMD EPYC).", "Together these used 330 vCPU-hours.", "These runs were for 4 cuts of its faces together."]}}